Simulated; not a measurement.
{"formula": "Pd5AuTe", "space_group": "P4/mmm", "property": "plasma frequency and Fermi velocity", "method": {"name": "r²SCAN", "program": "The DFT code and BoltzTraP2 26.3.1", "known_error": "In our tests on 28 metals, its plasma frequencies missed the measured ones by 13% in the median and were mostly too high, most of all in the magnets Fe and FeSn, at 1.7 and 2.6 times the measured."}, "notes": ["BoltzTraP2 interpolated the bands from 405 irreducible k-points. The sums over the Fermi surface are at 300 K, without spin–orbit coupling. The plasma frequency is Drude's, unscreened. All electrons are taken to have one mean free path λ, which isn't calculated. Correlations that make electrons heavier are left out."], "values": {"plasma_frequency_eV": 4.96, "rms_fermi_velocity_1e5_m_per_s": 6.09, "resistivity_times_mean_free_path_1e-16_ohm_m2": 13.0, "lowest_plasma_frequency_eV": 4.57, "highest_plasma_frequency_eV": 5.67, "resistivity_times_mean_free_path_along_best_axis_1e-16_ohm_m2": 9.89, "resistivity_times_mean_free_path_along_worst_axis_1e-16_ohm_m2": 15.4}, "structure": {"cell": {"a": 4.021, "c": 7.453}, "sites": [["Pd", "1a", 0, 0, 0], ["Pd", "4i", 0, 0.5, 0.2678], ["Au", "1c", 0.5, 0.5, 0], ["Te", "1b", 0, 0, 0.5]], "relaxed_in": "r²SCAN", "starting_structure": "a calculated one from the Alexandria database"}, "ground_state": {"method": "r²SCAN", "program": "dft", "energy_above_hull_meV_per_atom": 3, "magnetic_order": "none"}, "notes_on_the_results": {"notes": ["The plasma frequency is 4.57 eV in the ab plane and 5.67 along c, with a root mean square of 4.96. On their own k-mesh, these sums have 0.44 states per eV and atom at the Fermi level.", "The resistivity times λ is 15.4 × 10⁻¹⁶ Ω m² in the ab plane and 9.89 along c, with a harmonic mean of 13.0."]}, "run_times": {"this_property": ["r²SCAN single point with band energies, 2 runs (7 atoms, 384 k-points): 18 s (bands at 72 k-points) and 19 s (bands at 168 k-points) on 4 vCPUs (AMD EPYC).", "r²SCAN single point with band energies, 3 runs (7 atoms, 384 k-points): from 10 s to 11 s (both of those: bands at 320 k-points) on 16 vCPUs (AMD EPYC), summing to 31 s.", "BoltzTraP2, band interpolation and Boltzmann transport, 3 runs (7 atoms): from 8 s (5 bands, 72 irreducible k-points) to 10 s (6 bands, 405 irreducible k-points) on 4 vCPUs (AMD EPYC), summing to 28 s.", "Together these used 13 vCPU-minutes."]}}